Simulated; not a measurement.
{"formula": "K3Li3MgBr8", "space_group": "R-3m", "property": "spin–orbit splittings at the band edges", "method": {"name": "r²SCAN with spin–orbit coupling", "program": "dft", "known_error": "In our tests on 11 semiconductors with no atom heavier than tellurium, r²SCAN's split-off energies were typically 5% under the measured ones (in Carrier and Wei, arXiv:cond-mat/0403409), while its gaps are usually too narrow, and its spin splittings have had only one test against measurement (Sakano et al., arXiv:1205.3005)."}, "notes": ["The bands, and so the gap, were made self-consistent with spin–orbit coupling, with no atom moved.", "The crystal has an inversion, which with time reversal keeps every level twofold, so no band's spins are split.", "The remaining notes are on the crystal's structure and ground state.", "The gap of a halide in r²SCAN+rVV10 is typically 25 to 35% too narrow, by our tests."], "values": {"r²SCAN_gap_without_the_coupling_eV": 4.98, "r²SCAN_gap_with_the_coupling_eV": 4.81, "valence_top_at": "Γ", "conduction_bottom_at": "Γ", "valence_spin_splitting_meV": 0, "valence_spin_splitting_coefficient_α_eV_Å": 0, "conduction_spin_splitting_meV": 0, "conduction_spin_splitting_coefficient_α_eV_Å": 0}, "structure": {"cell": {"a": 8.071, "c": 22.181}, "sites": [["K", "9d", 0.5, 0, 0.5], ["Li", "9e", 0.5, 0, 0], ["Mg", "3a", 0, 0, 0], ["Br", "6c", 0, 0, 0.2656], ["Br", "18h", 0.1625, 0.8375, 0.0665]], "relaxed_in": "r²SCAN+rVV10", "starting_structure": "a calculated one from the Alexandria database"}, "ground_state": {"method": "r²SCAN+rVV10", "program": "dft", "energy_above_hull_meV_per_atom": 39, "magnetic_order": "none"}, "notes_on_the_results": {"notes": ["Without the coupling, neither edge is a threefold level that lies clear of the other bands, so no split-off energy is given."]}, "run_times": {"this_property": ["r²SCAN single point, 2 runs (15 atoms): 9 s (25 k-points) and 15 s (100 k-points) on 4 vCPUs (Intel Xeon).", "r²SCAN single point with band energies (15 atoms, 25 k-points, bands at 35 k-points): 12 s on 16 vCPUs (Intel Xeon).", "r²SCAN single point with band energies (15 atoms, 25 k-points, bands at 3 k-points): 11 s on 4 vCPUs (Intel Xeon).", "r²SCAN+SOC single point with band energies (15 atoms, 25 k-points, with a search for the band edges over many further k-points): 15 s on 16 vCPUs (Intel Xeon).", "Together these used 9.5 vCPU-minutes."]}}